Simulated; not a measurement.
{"formula": "TlMgTiCl6", "space_group": "Cc", "property": "orbital make-up of the electronic states", "method": {"name": "r²SCAN+U+rVV10 (U = 1.4 eV on Ti), with Löwdin's projections of the states", "program": "our DFT code", "known_error": "In our tests on eleven compounds of Cr to Ni, VASP's U, which acts on other orbitals than our DFT code's, gave the d states 1 to 9 points more of the valence edge, in one made the lowest empty state another band's, and moved the d states' centre up by up to 0.4 eV and the anion's p down by up to 0.6 in the five where those were compared, while another choice of orbitals often changes a share by 10 to 60% of itself."}, "notes": ["Our DFT code projects the states on free atoms' orbitals, made orthogonal by Löwdin's method, and our own script averages over energy, so counts and shares are approximate.", "A shell's centre is the mean energy of the middle 80% of its filled states, over all its element's atoms, and its marks are the means around their 10% and 90% points. Its count includes its share of the bonds, so a formally empty shell has one too.", "Energies are from the valence-band top, and states are counted down to −17 eV. A shell may have gaps between its marks, so its centre is a mean and needn't be a level. Weight in a distant band can pull a mark far out, and the centre too.", "The U lowers the filled states of the shell that it acts on and raises the empty ones, so these figures depend on its size.", "The shares of the highest filled and the lowest empty state are means over any states that are degenerate with them. Those within 0.3 eV can differ, since a flatter band nearby can outweigh that state.", "The rest of the states lies in shells that aren't named, such as most elements' outer s, or in no orbital, as between the atoms. Most metals' empty p shells aren't projected on, so their neighbours' counts and shares take in part of that weight.", "These states are calculated without spin–orbit coupling, which would split Tl 6p.", "The remaining notes are on the crystal's structure and ground state.", "The crystal's structure is within 0.1 Å of space group P-31c.", "In our tests on five chlorides and bromides, the gap in r²SCAN with a U was up to 1.5 eV too narrow.", "r²SCAN+U+rVV10 can choose the wrong magnetic order, or give one to a crystal that really has none.", "A U can give moments to a compound with one d electron that really has none, as it does the metal SrVO₃, and VO₂, whose ions really pair.", "With a U, an order of the d orbitals can distort a crystal far more than it really does."], "caution": "The crystal's structure or ground state is in some doubt; see the notes after the results.", "structure": {"cell": {"a": 6.427, "b": 11.132, "c": 13.768, "beta": 90.06}, "sites": [["Tl", "4a", 0, 0.0003, 0], ["Mg", "4a", 0.0058, 0.3348, 0.75], ["Ti", "4a", 0.0021, 0.3328, 0.25], ["Cl", "4a", 0.1266, 0.4973, 0.1463], ["Cl", "4a", 0.1844, 0.1873, 0.1491], ["Cl", "4a", 0.1941, 0.1845, 0.6484], ["Cl", "4a", 0.3124, 0.3143, 0.3512], ["Cl", "4a", 0.3183, 0.3115, 0.8538], ["Cl", "4a", 0.3745, 0.0047, 0.8513]], "relaxed_in": "r²SCAN+U+rVV10 (U = 1.4 eV on Ti)", "starting_structure": "a calculated one from the Alexandria database"}, "values": {"filled_shells": {"Tl 6s": {"electrons_per_atom": 2.0, "centre_eV": -3.7, "lower_mark_eV": -5.5, "upper_mark_eV": -1.3}, "Tl 6p": {"electrons_per_atom": 0.7, "centre_eV": null, "lower_mark_eV": null, "upper_mark_eV": -2.5}, "Ti 3d": {"electrons_per_atom": 2.4, "centre_eV": -2.5, "lower_mark_eV": null, "upper_mark_eV": -0.1}, "Cl 3p": {"electrons_per_atom": 5.6, "centre_eV": -3.11, "lower_mark_eV": -4.6, "upper_mark_eV": -2.0}}, "shares_within_0.3_eV_of_the_valence_band_top_percent": {"Ti 3d": 77, "Cl 3p": 20, "Tl 6p": 1, "the rest": 2}, "shares_within_0.3_eV_of_the_conduction_band_bottom_percent": {"Ti 3d": 86, "Cl 3p": 10, "Tl 6p": 2, "the rest": 2}, "shares_of_the_highest_filled_state_percent": {"Ti 3d": 75, "Cl 3p": 23, "Tl 6s": 1, "the rest": 1}, "shares_of_the_lowest_empty_state_percent": {"Ti 3d": 87, "Cl 3p": 6, "Tl 6p": 5, "the rest": 3}, "other_spins_edge_below_the_valence_band_top_eV": 0.96, "other_spins_edge_above_the_conduction_band_bottom_eV": 0.62, "top_and_bottom_have_opposite_spins": false}, "ground_state": {"method": "r²SCAN+U+rVV10", "program": "our DFT code", "energy_above_hull_meV_per_atom": 22, "magnetic_order": "ferromagnetic", "kind_of_order_is_decided_in_this_method": false}, "notes_on_the_results": {"notes": ["Part of Tl 6p lies far down, among the s bands, which pull its lower mark down to −15.5 eV, and can pull its centre too, which comes out at −6.33 eV, so neither is given as a value.", "Part of Ti 3d lies far down, among the s bands, which pull its lower mark down to −7.4 eV, so that isn't given as a value.", "The remaining notes are on the crystal's structure and ground state.", "The crystal's relaxation began in space group P-31c with 18 atoms in the primitive cell, and didn't keep that symmetry.", "The magnetic order is undecided, since the lowest states are too close to rank with confidence.", "The gap depends on the order: in r²SCAN+U+rVV10 and on the same k-points, another state, with opposed spins and no net moment, has a gap that is 0.07 eV wider.", "The electrons with a U may settle in several states, and this is the lowest that a search found in this cell."]}, "run_times": {"this_property": ["Our DFT code, r²SCAN+U+rVV10 single point with density of states (18 atoms, 75 k-points, 400-point k-mesh for the density of states, spin-polarised): 5.0 min on 16 vCPUs (Intel Xeon)."]}}